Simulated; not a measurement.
{"formula": "Ho2FeGa8", "space_group": "P4/mmm", "property": "Bader charges", "method": {"name": "r²SCAN, with Bader's analysis of the density", "program": "our DFT code", "known_error": "In our tests on ten compounds of lanthanides with 4f in the core, our DFT code's charge on the lanthanide was 0.03 to 0.08 e higher than VASP's, and no other element's differed by more."}, "notes": ["Sites are numbered by element in the order of the structure's list, and are given only where an element's atoms differ by 0.05 e or more.", "A Bader charge is not an oxidation state: in a salt it's usually smaller, and in an alloy it also counts how the atoms share the space.", "Our own script averages the atoms' charges, and gives any maximum of the density on a bond between two like atoms of a non-metal or metalloid to those atoms.", "Electrons between the atoms, as in an electride, count as an atom's unless the density has a maximum there.", "The remaining notes are on the crystal's structure and ground state.", "Ho is calculated as trivalent, with its 4f electrons held in the core, so their moment and levels are left out. Its PAW file is pslibrary's, regenerated with an added f projector that was set by agreement with VASP.", "r²SCAN puts the magnetic metals Cr, Fe and Co too low in energy beside many of their compounds, so one that has been made can seem unstable, most of all where that element is among its competing phases.", "r²SCAN can give a metal moments that are too large, or that the real one lacks, and can choose the wrong order."], "values": {"mean_charges_e": {"Ho": 1.37, "Fe": -0.23, "Ga": -0.31}, "charges_of_unlike_sites_e": {"Ga1": -0.45, "Ga2": -0.48, "Ga3": -0.16}, "mean_basin_volumes_Å3": {"Ho": 15.7, "Fe": 13.6, "Ga": 18.7}}, "structure": {"cell": {"a": 4.199, "c": 11.056}, "sites": [["Ho", "2g", 0, 0, 0.3079], ["Fe", "1a", 0, 0, 0], ["Ga", "2e", 0, 0.5, 0.5], ["Ga", "2h", 0.5, 0.5, 0.3063], ["Ga", "4i", 0, 0.5, 0.1179]], "relaxed_in": "r²SCAN", "starting_structure": "a calculated one from the Materials Project"}, "ground_state": {"method": "r²SCAN", "program": "our DFT code", "energy_above_hull_meV_per_atom": 13, "magnetic_order_without_4f_moments": "antiferromagnetic"}, "run_times": {"this_property": ["Our DFT code, r²SCAN single point with Bader charges (22 atoms, 243 k-points, spin-polarised): 66 s on 16 vCPUs (AMD EPYC)."]}}